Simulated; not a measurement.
{"property": "formation energy and charge levels of a defect in a 2D semiconductor or insulator", "host": "monolayer MoS₂ (2H)", "formula": "MoS2", "defect": "an adatom of O", "symbol": "O_ad", "series": ["Adatoms on monolayer MoS₂, with what is put in changing", "Monolayers with O as an adatom, with the host changing", "O_ad in monolayer MoS₂, with the biaxial strain changing"], "method": "Plane-wave PAW DFT in our DFT code, on a free-standing monolayer that repeats only in its plane, with no symmetry and no vibrations. r²SCAN+rVV10 made 86 rough relaxations in a cell of 48 sites at one k-point, from different sites, remade bonds, random moves and net spins, and from the lowest neutral shapes among 120 relaxations in the learned potential PET-MAD and in another. r²SCAN+rVV10 relaxed the lowest few at each charge in the main cell of 108 sites at Γ, and HSE06, which has no dispersion here, relaxed the lowest few of those, and each charge's shape at the next. r²SCAN+rVV10 also tried HSE06's lowest. rev-vdW-DF2 relaxed only r²SCAN+rVV10's lowest, or failing that HSE06's. Each of these three functionals has its own lattice, which is held. Forces were brought under 0.025 eV/Å. The charges from −2 to +2 were tried. The screened hybrid is a single point on HSE06's structure. It is r²SCAN with a share of exact exchange that follows the sheet's calculated screening, from 6% at short range to 100% at long range. Spin–orbit coupling is only in the values that name it, which are single points with any moment along the normal. Each listed charge's lowest state in the main cell was tested by our DFT code's search for lower electronic states. A charged cell is corrected to a lone defect by our own form of the dielectric-slab correction (after Komsa and others, Phys. Rev. X 4, 031044), with r²SCAN+rVV10's static polarisabilities and the far atoms' potentials. The large cell has 243 sites.", "lab_check_and_known_error": "This kind missed its lab check for levels, sites and ionisation energies, and passed it for the type of doping. The levels were measured by tunnelling in Mo and W dichalcogenides on substrates, while these sheets are free, and are themselves uncertain by 0.1 to 0.35 eV. With spin–orbit shifts added, HSE06's one-electron levels missed 21 measured depths by 0.30 eV on average (14% of the gap, against a mark of 10%), mostly by being shallower, and ordered 87% of clearly different pairs rightly. Its charge transition levels missed 12 by 0.29 eV (15%), the screened hybrid's by 0.27 (14%), and both ordered only 55% rightly. HSE06 had the measured type of doping in 24 of 26 cases, and the site, shape or spin in 10 of 14, some of them measured on thicker crystals, and two hosts' ionisation energies missed by 3% on average. Before doubtful measurements were set aside those were 25 of 29, 10 of 15 and, for three hosts, 6%. No formation energy was checked against a measurement. In r²SCAN+rVV10, and mostly in Mo and W dichalcogenides, a cell about twice as large moved formation energies and levels by 0.02 eV on average (under 1% of the mean energy or gap), though a shallow carrier's can move by 0.2. In that functional VASP repeated 49 formation energies to 0.02 eV on average (0.7% of their mean size), and 99 levels to under 0.01 eV (0.3% of the gap). In 59 cases from across this kind, a search with three times the starts found an HSE06 state that was over 0.1 eV lower (4% of a typical gap) at 10 of 195 charges, by up to 0.85 eV, though at none in a Mo or W dichalcogenide.", "definitions": "A defect counts as named while its guests stay near their sites and no other atom leaves its own by most of a bond. Other defects of the same atoms, such as swaps, weren't searched in full. Charge transition levels are thermodynamic, between the lowest shapes and spins found at each charge, and include the weakly screened energy of charging a sheet in vacuum. Of the band gaps, only the screened hybrid's and G₀W₀'s have that energy too, so a level just beyond another method's edge (a negative depth) can be inside a free sheet's gap. The screened hybrid's depths can be a few tenths of an eV too large, as its gap is mostly wider than G₀W₀'s and lacks spin–orbit coupling. A substrate or a dielectric would narrow the gap, and make donors and acceptors shallower. A carrier spreads over the cell if its mean weight on the outer half of the atoms is over 60% of that on all. A charge that is only such a carrier isn't counted, and a method that doesn't hold a charge has no value for its levels. A defect that is positive at mid-gap acts as a donor, and one that is negative as an acceptor, while a neutral one may still be a deep trap. There two charges are given where a level lies within 0.1 eV, and a neutral defect's spread carrier counts as given up. The screening length is 2π times the in-plane polarisability. One-electron levels are Kohn–Sham eigenvalues above that method's valence band, aligned by the far atoms with no charge correction. They're among the ten bands on either side of the last filled one, less those that spread over the cell. Without spin or spin–orbit coupling each holds two electrons. HSE06's solid reservoirs have r²SCAN+rVV10's cells, which are scaled to its own minimum unless they hold layers, chains or molecules. In a limit that is rich in one of the host's elements, the monolayer sets the other's, and no further compound is considered. A method in which the monolayer is unstable against its elements has no such limits. Heights count from the bent sheet, and nearest atoms are in Å from the defect's middle, with z along the normal. Moments are Hirshfeld's. A small v is a vacancy.", "notes": ["In r²SCAN+rVV10 the level to the charge +2 lies well inside the valence band, and isn't listed.", "In r²SCAN+rVV10 the level to the charge +1 lies well inside the valence band, and isn't listed.", "At the charge -1, r²SCAN+rVV10 didn't hold a further electron at the defect.", "At the charge -2, r²SCAN+rVV10 didn't hold a further electron at the defect."], "host_values": {"lattice_constants_Å": {"HSE06": [3.15], "r²SCAN+rVV10": [3.172], "rev-vdW-DF2": [3.17]}, "bonds_in_HSE06_Å": {"Mo–S": [2.39]}, "band_gap_eV": {"HSE06": 2.22, "screened hybrid": 2.75, "r²SCAN+rVV10": 1.77, "rev-vdW-DF2": 1.73, "r²SCAN+rVV10 with spin–orbit coupling": 1.73, "G₀W₀ from r²SCAN, on HSE06's structure": 2.49}, "valence_band_from_the_vacuum_eV": {"HSE06": -6.38, "screened hybrid": -6.66, "r²SCAN+rVV10": -6.16, "rev-vdW-DF2": -6.16, "r²SCAN+rVV10 with spin–orbit coupling": -6.12}, "static_screening_length_in_r²SCAN+rVV10_Å": 42.2, "formation_energy_eV_per_formula_unit": {"HSE06": -2.92, "r²SCAN+rVV10": -2.78, "rev-vdW-DF2": -2.68}}, "formation_energy_when_neutral_eV": {"from O₂ gas": {"HSE06": -0.34, "r²SCAN+rVV10": -0.57, "rev-vdW-DF2": -0.57, "r²SCAN+rVV10 in the large cell": -0.57}}, "energy_released_as_the_free_neutral_atom_joins_the_sheet_eV": {"HSE06": 3.05, "r²SCAN+rVV10": 3.4, "rev-vdW-DF2": 3.65, "r²SCAN+rVV10 in the large cell": 3.4}, "charge_with_the_Fermi_level_at_mid_gap": {"HSE06": "0", "screened hybrid": "0", "r²SCAN+rVV10": "0", "rev-vdW-DF2": "0"}, "charges_stable_within_the_gap": {"HSE06": [0], "screened hybrid": [0]}, "charge_transition_levels": [], "agreement_of_the_methods": "HSE06, r²SCAN+rVV10 and rev-vdW-DF2 agree on the sign of the formation energy from the elements, and span 0.23 eV, or 40% of the largest. HSE06, screened hybrid, r²SCAN+rVV10 and rev-vdW-DF2 agree on its charge at mid-gap.", "states": [{"charge": 0, "method": "HSE06", "net_spin_μB": 0, "structure": "One O lies 1.37 Å beyond the sheet's outer plane of atoms, in line with a site of S along the normal, with 1 S at 1.46 Å.", "Bader_charges_e": ["O -1.25"], "one_electron_levels_in_the_gap_eV": {"HSE06": [], "r²SCAN+rVV10 with spin–orbit coupling": []}, "nearest_atoms": ["O 0.00 0.00 2.89", "S 0.00 0.00 1.43", "S 1.58 2.73 1.54", "S 3.15 0.00 1.54", "S 1.57 -2.73 1.54", "S -1.57 -2.73 1.54", "S -3.15 0.00 1.54", "S -1.58 2.73 1.54", "Mo 1.60 0.93 -0.03", "Mo 0.00 -1.85 -0.03", "Mo -1.60 0.93 -0.03"]}], "lowest_neutral_shapes_of_the_search": [{"method": "r²SCAN+rVV10, roughly, in the small cell", "above_the_lowest_eV": 0.0, "net_spin_μB": 0, "structure": "One O lies 1.38 Å beyond the sheet's outer plane of atoms, in line with a site of S along the normal, with 1 S at 1.47 Å."}, {"method": "r²SCAN+rVV10, roughly, in the small cell", "above_the_lowest_eV": 1.39, "net_spin_μB": 0, "structure": "One O lies 0.45 Å beyond the sheet's outer plane of atoms, with 1 S at 1.56 Å and 1 Mo at 2.14 Å. Of the host's atoms, these have drawn apart: Mo–S from 2.40 to 3.04 Å."}, {"method": "r²SCAN+rVV10, roughly, in the small cell", "above_the_lowest_eV": 1.9, "net_spin_μB": 0, "structure": "One O lies 1.45 Å from the sheet's middle plane, with 1 S at 1.65 Å and 2 Mo at 2.12 Å. Of the host's atoms, these have drawn apart: Mo–S from 2.40 to 3.14 Å and Mo–S from 2.40 to 3.16 Å."}], "run_times": ["r²SCAN+rVV10 single point in our DFT code (48 atoms): 16 s on 4 vCPUs (AMD EPYC).", "r²SCAN+rVV10 rough relaxations of the search, up to eight in turn, in our DFT code, 14 runs (49 atoms): 30 to 831 s each on 4 vCPUs (AMD EPYC, Intel Xeon).", "relaxations with a learned potential, and not DFT (49 atoms): 7 s on one shared H100.", "relaxations with the learned potential PET-MAD, and not DFT (49 atoms): 116 s on 16 vCPUs (AMD EPYC).", "r²SCAN+rVV10 single point in our DFT code, 3 runs (108 to 109 atoms): 28 to 34 s each on 16 vCPUs (AMD EPYC).", "r²SCAN+rVV10 relaxation in our DFT code, 15 runs (109 atoms): 40 to 193 s each on 16 vCPUs (AMD EPYC, Intel Xeon).", "HSE06 single point in our DFT code (108 atoms): 13 s on one H200.", "HSE06 relaxation in our DFT code (109 atoms): 107 s on 16 vCPUs (AMD EPYC).", "HSE06 search for a lower electronic state in our DFT code (109 atoms): 1,293 s on 16 vCPUs (AMD EPYC).", "r²SCAN+rVV10 search for a lower electronic state in our DFT code (109 atoms): 229 s on 16 vCPUs (AMD EPYC).", "screened hybrid single point in our DFT code (108 atoms): 24 s on one H200.", "screened hybrid single point with a search for a lower electronic state in our DFT code (109 atoms): 902 s on 16 vCPUs (AMD EPYC).", "rev-vdW-DF2 single point in our DFT code (108 atoms): 30 s on 16 vCPUs (AMD EPYC).", "rev-vdW-DF2 relaxation with a search for a lower electronic state in our DFT code (109 atoms): 46 s on 16 vCPUs (AMD EPYC).", "r²SCAN+rVV10 spin–orbit single point in our DFT code (108 atoms): 11 s on one H200.", "r²SCAN+rVV10 spin–orbit single point with a search for a lower electronic state in our DFT code (109 atoms): 146 s on 32 vCPUs (AMD EPYC).", "r²SCAN+rVV10 single point in our DFT code (243 atoms): 13 s on one H100.", "r²SCAN+rVV10 relaxation in our DFT code (244 atoms): 68 s on 32 vCPUs (AMD EPYC)."]}